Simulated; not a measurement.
{"material": "amorphous Sc₀.₇Ta₀.₃O₁.₈ on Si", "family": "amorphous insulators on silicon, germanium and other cubic channels", "design": {"channel": "Si", "host": "Sc", "guest": "Ta", "share": 0.3, "nitrogen": 0}, "what": "one cell of amorphous Sc₀.₇Ta₀.₃O₁.₈", "formula": "Sc25Ta11O65", "method": "Quenched from the melt with the learned potential PET-MAD, which also gave the vibrations, and relaxed with its cell in r²SCAN (our DFT code). The gap with vibrations is from one snapshot, so its difference from the gap at rest is noisy. A gap is at Γ. It passes over one filled level for every 20 anions, and up to as many empty ones that are spread over fewer than ten atoms. Our DFT code is version 0.2.0, and VASP is version 6.6.1, in our patched build r10. PET-MAD gives forces in two ways, as the gradient of its energy and by a quicker direct prediction, which needn't agree with it. This cell was quenched with the gradient, and the glasses in the method's own check against measurements with the direct forces. The optical permittivity is from r²SCAN in VASP.", "check_against_measurements": {"summary": "This method failed its check, against internal photoemission from one group on 12 channels and photoemission from seven groups on silicon. Between channels, a change in the insulator's conduction edge over the channel's valence edge was 0.68 eV off (root mean square), where 0.5 was allowed and predicting no change gives 0.70. A change of insulator was 0.69 eV off for electrons, against 0.64, and 0.87 for holes, against 0.92. Without silica, both were about twice as far off as predicting no change. Against internal photoemission, the conduction edges of insulators other than silica lay 0.5 eV too low on silicon, on average, and 0.5 eV too high on germanium. Barriers for holes were 0.7 eV too high on average, and Al₂O₃'s and HfO₂'s on silicon 0.9 to 2.3 eV too high. Nine of the alloy channels weren't compared, SiGe among them. The channel's gap, which the barrier for electrons subtracts, is unchecked, as are the density, the permittivity and the bonds.", "properties": {}}, "caveats": ["By our own rule, a cell is partly crystallised if its cations' strongest Bragg peak is over half a perfect crystal's. Glassy ones have 0.15 to 0.4 of it, and some lie between.", "The hybrid's gaps of these glasses can miss those of real films by about 2 eV either way. Silica's is 9.9 eV against a measured 8.9 (Afanas'ev and Stesmans, 2000)."], "quench_ps": 13.8, "partly_crystallised": false, "density_g_cm3": 5.387, "optical_permittivity_zz": 4.212, "gap_ev": {"r2scan": 4.126, "hse06": 5.241, "dielectric_dependent_pbe0": 5.893, "dielectric_dependent_pbe0_with_vibrations": 5.597}, "cations": {"Sc": {"anions_around": 6.0, "median_bond_angstrom": 2.101}, "Ta": {"anions_around": 6.0, "median_bond_angstrom": 2.0}}, "largest_force_left_ev_angstrom": 0.025, "structure_from_learned_potential": {"lattice_angstrom": [[10.888, 0.0, 0.0], [0.0, 10.888, 0.0], [0.0, 0.0, 10.888]], "sites_fractional": [["Sc", 0.0301, 0.8907, 0.9941], ["Sc", 0.6354, 0.1855, 0.1145], ["O", 0.6074, 0.989, 0.1965], ["Ta", 0.9907, 0.146, 0.1139], ["Ta", 0.6602, 0.6579, 0.6646], ["O", 0.7407, 0.6974, 0.4984], ["O", 0.4005, 0.4081, 0.4493], ["Sc", 0.6768, 0.3736, 0.8687], ["O", 0.6921, 0.2109, 0.9388], ["O", 0.9697, 0.2047, 0.9309], ["Sc", 0.728, 0.2173, 0.4205], ["O", 0.4221, 0.9728, 0.6769], ["O", 0.0318, 0.764, 0.3191], ["Ta", 0.0083, 0.1266, 0.5612], ["Ta", 0.739, 0.8667, 0.8603], ["Sc", 0.3607, 0.2584, 0.9738], ["Ta", 0.5176, 0.0333, 0.3563], ["O", 0.886, 0.7658, 0.0792], ["O", 0.8058, 0.8851, 0.3214], ["O", 0.4929, 0.1017, 0.0007], ["Sc", 0.8838, 0.6116, 0.8711], ["O", 0.9417, 0.0392, 0.6993], ["O", 0.1593, 0.1526, 0.6605], ["O", 0.8205, 0.4542, 0.9525], ["O", 0.8507, 0.9757, 0.9517], ["O", 0.3822, 0.0301, 0.2074], ["O", 0.0571, 0.6815, 0.6688], ["O", 0.6311, 0.8768, 0.0043], ["Sc", 0.2761, 0.1899, 0.2762], ["O", 0.5843, 0.1912, 0.306], ["Sc", 0.8994, 0.4163, 0.6459], ["Sc", 0.3519, 0.823, 0.7599], ["O", 0.6382, 0.0427, 0.4811], ["Sc", 0.4778, 0.4596, 0.1319], ["Ta", 0.2616, 0.4987, 0.3805], ["O", 0.4441, 0.5973, 0.0156], ["O", 0.801, 0.2926, 0.7348], ["O", 0.414, 0.791, 0.1724], ["O", 0.5232, 0.8504, 0.3862], ["Ta", 0.996, 0.6634, 0.1695], ["Sc", 0.9836, 0.9408, 0.3487], ["O", 0.5805, 0.583, 0.2797], ["O", 0.1331, 0.7623, 0.0856], ["O", 0.1159, 0.0317, 0.4636], ["Sc", 0.7547, 0.8842, 0.4954], ["O", 0.9868, 0.2946, 0.5263], ["O", 0.8125, 0.5692, 0.7008], ["O", 0.8156, 0.3463, 0.3197], ["O", 0.3403, 0.5611, 0.2302], ["O", 0.9809, 0.3308, 0.1378], ["Sc", 0.1835, 0.543, 0.7112], ["O", 0.1909, 0.3102, 0.9322], ["Sc", 0.0194, 0.6562, 0.4743], ["Sc", 0.8131, 0.4211, 0.1414], ["O", 0.1631, 0.5351, 0.5248], ["O", 0.9087, 0.5119, 0.4745], ["Sc", 0.4422, 0.552, 0.838], ["O", 0.374, 0.8673, 0.9479], ["O", 0.6718, 0.0165, 0.7951], ["Sc", 0.277, 0.0345, 0.5785], ["O", 0.4845, 0.3828, 0.9327], ["O", 0.4973, 0.7112, 0.7361], ["O", 0.0933, 0.5441, 0.2987], ["O", 0.853, 0.5737, 0.2345], ["O", 0.5145, 0.2508, 0.6705], ["O", 0.5666, 0.573, 0.5343], ["O", 0.2085, 0.864, 0.6301], ["Sc", 0.0294, 0.385, 0.9533], ["Ta", 0.5018, 0.406, 0.5937], ["Sc", 0.3032, 0.7092, 0.0332], ["O", 0.7162, 0.8291, 0.6801], ["O", 0.272, 0.6557, 0.8392], ["O", 0.5936, 0.4887, 0.7406], ["O", 0.9512, 0.8523, 0.536], ["O", 0.8762, 0.0863, 0.4484], ["O", 0.3414, 0.6646, 0.4342], ["O", 0.8114, 0.1325, 0.1498], ["O", 0.6664, 0.3688, 0.5082], ["O", 0.7111, 0.6892, 0.8647], ["O", 0.1212, 0.06, 0.0259], ["Sc", 0.8208, 0.1368, 0.8337], ["Sc", 0.7838, 0.927, 0.1452], ["Sc", 0.5024, 0.1014, 0.7778], ["Ta", 0.0393, 0.8516, 0.6933], ["O", 0.0204, 0.5587, 0.0278], ["O", 0.9246, 0.7982, 0.83], ["O", 0.3308, 0.1338, 0.8409], ["O", 0.0267, 0.4631, 0.7788], ["O", 0.3564, 0.4637, 0.6923], ["O", 0.3706, 0.1008, 0.4293], ["Sc", 0.9997, 0.3833, 0.3489], ["Sc", 0.1504, 0.1303, 0.8522], ["O", 0.0942, 0.1554, 0.2514], ["Sc", 0.7243, 0.5294, 0.4063], ["O", 0.6402, 0.3714, 0.1255], ["Ta", 0.4716, 0.9452, 0.0751], ["Ta", 0.4596, 0.7011, 0.3175], ["O", 0.9696, 0.969, 0.166], ["O", 0.1925, 0.3382, 0.3582], ["O", 0.3693, 0.2989, 0.1563], ["O", 0.1225, 0.9317, 0.8319]]}, "structure_after_r2scan": {"lattice_angstrom": [[10.677, 0.298, 0.178], [0.298, 11.142, 0.167], [0.178, 0.167, 10.777]], "sites_fractional": [["Sc", 0.0398, 0.8865, 0.0063], ["Sc", 0.6298, 0.1884, 0.1196], ["O", 0.6108, 0.9978, 0.2087], ["Ta", 0.995, 0.1476, 0.1099], ["Ta", 0.6606, 0.6657, 0.6654], ["O", 0.7638, 0.6973, 0.499], ["O", 0.4079, 0.4338, 0.4377], ["Sc", 0.6779, 0.3754, 0.8569], ["O", 0.6867, 0.2176, 0.9405], ["O", 0.9728, 0.2002, 0.9257], ["Sc", 0.7255, 0.2339, 0.4299], ["O", 0.4051, 0.9544, 0.6675], ["O", 0.0198, 0.7338, 0.3292], ["Ta", 0.9963, 0.1106, 0.5552], ["Ta", 0.7395, 0.8675, 0.8683], ["Sc", 0.3768, 0.2515, 0.9577], ["Ta", 0.5189, 0.0422, 0.3701], ["O", 0.8941, 0.7788, 0.0994], ["O", 0.8075, 0.8945, 0.3313], ["O", 0.4895, 0.1005, 0.0222], ["Sc", 0.8959, 0.6091, 0.849], ["O", 0.9352, 0.022, 0.7053], ["O", 0.1505, 0.1161, 0.6569], ["O", 0.8208, 0.4499, 0.9368], ["O", 0.8489, 0.9772, 0.9584], ["O", 0.3805, 0.0277, 0.2331], ["O", 0.0246, 0.6803, 0.6873], ["O", 0.6363, 0.8748, 0.0172], ["Sc", 0.279, 0.1993, 0.2779], ["O", 0.5872, 0.1935, 0.3196], ["Sc", 0.904, 0.4046, 0.6355], ["Sc", 0.333, 0.8253, 0.7848], ["O", 0.6131, 0.0555, 0.5198], ["Sc", 0.4676, 0.4543, 0.1173], ["Ta", 0.2523, 0.5097, 0.3693], ["O", 0.4534, 0.6063, 0.0094], ["O", 0.8011, 0.2831, 0.7261], ["O", 0.4454, 0.7946, 0.2059], ["O", 0.5467, 0.865, 0.4189], ["Ta", 0.9992, 0.6482, 0.1622], ["Sc", 0.9909, 0.9088, 0.35], ["O", 0.5908, 0.5911, 0.2838], ["O", 0.1398, 0.7484, 0.0948], ["O", 0.1058, 0.0233, 0.4455], ["Sc", 0.7463, 0.9016, 0.5045], ["O", 0.984, 0.2742, 0.5155], ["O", 0.8103, 0.5589, 0.6904], ["O", 0.8157, 0.3442, 0.3145], ["O", 0.3273, 0.5547, 0.2096], ["O", 0.9752, 0.3321, 0.1215], ["Sc", 0.1791, 0.5565, 0.6974], ["O", 0.1954, 0.2905, 0.9289], ["Sc", 0.9702, 0.6625, 0.4988], ["Sc", 0.8051, 0.4242, 0.1298], ["O", 0.1503, 0.561, 0.5108], ["O", 0.9176, 0.4957, 0.4645], ["Sc", 0.4316, 0.5631, 0.8341], ["O", 0.3712, 0.8681, 0.9787], ["O", 0.6664, 0.0172, 0.7989], ["Sc", 0.265, 0.0037, 0.5593], ["O", 0.4797, 0.3926, 0.9265], ["O", 0.4964, 0.7191, 0.7478], ["O", 0.0954, 0.5192, 0.2641], ["O", 0.8487, 0.5675, 0.2237], ["O", 0.5126, 0.2651, 0.6453], ["O", 0.5543, 0.6152, 0.5265], ["O", 0.1977, 0.8418, 0.6266], ["Sc", 0.0303, 0.3792, 0.9406], ["Ta", 0.4997, 0.4221, 0.5859], ["Sc", 0.3288, 0.7093, 0.0935], ["O", 0.7143, 0.8301, 0.6827], ["O", 0.2613, 0.6596, 0.8221], ["O", 0.5895, 0.4982, 0.729], ["O", 0.9487, 0.8566, 0.5412], ["O", 0.8488, 0.0824, 0.4681], ["O", 0.3325, 0.6742, 0.4074], ["O", 0.8154, 0.1353, 0.1476], ["O", 0.6722, 0.3952, 0.5062], ["O", 0.7197, 0.6925, 0.8614], ["O", 0.1304, 0.0539, 0.0252], ["Sc", 0.8185, 0.1323, 0.8408], ["Sc", 0.7897, 0.936, 0.1516], ["Sc", 0.5099, 0.0885, 0.7083], ["Ta", 0.034, 0.8527, 0.7037], ["O", 0.0118, 0.5617, 0.0068], ["O", 0.9253, 0.8015, 0.8498], ["O", 0.3563, 0.1317, 0.8228], ["O", 0.0335, 0.4525, 0.7616], ["O", 0.3522, 0.4742, 0.6859], ["O", 0.3655, 0.1113, 0.4413], ["Sc", 0.0104, 0.3648, 0.3277], ["Sc", 0.1706, 0.122, 0.8495], ["O", 0.0926, 0.1839, 0.2488], ["Sc", 0.7414, 0.5314, 0.3936], ["O", 0.6346, 0.3698, 0.1285], ["Ta", 0.4728, 0.9464, 0.0917], ["Ta", 0.4934, 0.7094, 0.3653], ["O", 0.9831, 0.9747, 0.1751], ["O", 0.2051, 0.3438, 0.3724], ["O", 0.3753, 0.2918, 0.1465], ["O", 0.1367, 0.9168, 0.8366]]}, "run_times": ["r²SCAN and HSE06 on the channel's crystal in our DFT code (8 atoms): 26 s on 16 vCPUs (Intel Xeon).", "melt and quench of the insulator on the channel with PET-MAD, 10 runs (216 atoms): 497 to 1,253 s each on 16 vCPUs (AMD EPYC, Intel Xeon).", "r²SCAN relaxation of the stack in our DFT code, 10 runs (216 atoms): 117 to 337 s each on 16 vCPUs (AMD EPYC, Intel Xeon).", "melt, quench and vibrations of the glass with PET-MAD, on its energy's gradient, 6 runs (101 atoms): 2,074 to 4,147 s each on 4 vCPUs (AMD EPYC, Intel Xeon).", "r²SCAN relaxation of the glass in our DFT code, 6 runs (101 atoms): 94 to 282 s each on 16 vCPUs (AMD EPYC, Intel Xeon).", "levels of the glass in our DFT code, once with HSE06 and twice with dielectric-dependent PBE0, 6 runs (101 atoms): 212 to 426 s each on 16 vCPUs (AMD EPYC, Intel Xeon)."]}